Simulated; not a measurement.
{"conductor": "MoSi2 (C11b)", "boundary": "(213) twin boundary", "disorientation_deg": 67, "series": ["The resistance of grain boundaries in MoSi2 (C11b): twins by 180° about the boundary's normal", "The resistance of the (213) twin boundary in C11b conductors"], "method": "Landauer transmission at zero bias between two semi-infinite perfect crystals, from plane-wave PAW DFT in our DFT code, in r²SCAN, PBEsol and LAK (the meta-GGA of Lebeda, Aschebrock and Kümmel), all on one structure. The junction's potential comes from a slab of 165 atoms, with about 25 Å or more of each crystal, k-points that span 38 Å or more, a Gaussian smearing of 0.1 eV and no search for lower electronic states. The program then solved that slab again with Fermi–Dirac occupations at 300 K, on k-points that it chose for an error of 1% in the resistance (236 inequivalent ones in r²SCAN, where the table of runs counts the first run's). Each crystal's potential comes from a bulk run of its own. The plane waves fade out smoothly around 450 eV in r²SCAN, 300 eV in PBEsol and 570 eV in LAK. The conductance per area, G, is averaged over the electrons' energies at 300 K, with the atoms at rest, and is summed over 1,483 inequivalent k-points in r²SCAN, which the program refined. With G₁ and G₂ the perfect crystals' ballistic conductances, the specific resistance is 1/G − (1/G₁ + 1/G₂)/2, a formula that takes the arriving electrons' directions to be randomised. 1 fΩ m² is 10⁻¹⁵ Ω m².", "structure_found_by": "The clean boundary is flat, ordered and at 0 K. 827 trials on interatomic potentials, ranked by the learned potential PET-MAD, proposed its forms, at the crystal's own composition. r²SCAN relaxed the best in a periodic bicrystal, whose boundaries are about 13 Å apart, and this is the lowest that ended soundly, or the simplest that ties with it. It was then set between two perfect crystals at r²SCAN's lattice, which were held at the offset of that bicrystal's grains, and r²SCAN relaxed the 19 Å between them again, in a slab with about 7 Å or more of each.", "tests": "On 15 ordered grain boundaries in 11 conductors, 25 Å of each crystal in the slab changed the resistance by at most 0.5%. Relaxing a region about 10 Å thicker around each of those boundaries changed its resistance by at most 2%. As a second code, SIESTA with TBtrans repeated 200 of our smaller ordered boundaries in PBEsol, on the same structures and by the same formula. Of those, 95 had a guest, and 183 were drawn at random. It gave no result on 2 more. Our DFT code's whole resistance differed from SIESTA's by a median 1.3%, and by at most 20%.", "lab_check": "We found no usable measurement of the resistance of a boundary or fault in such a compound. On elemental metals' clean boundaries this method missed its lab check, as in earlier studies, since real polycrystals resisted up to several times as much.", "doubts": ["Some of these results are doubtful; see the notes after them."], "results": {"r²SCAN": {"specific_resistance_fOhm_m2": 20.3, "conductance_per_fOhm_m2": 0.03574, "perfect_crystal's_ballistic_conductance_per_fOhm_m2": 0.13, "percent_of_channels_reflected": 72.5, "program's_estimate_of_the_k_sum's_error_in_the_conductance_percent": 0.7}, "PBEsol": {"specific_resistance_fOhm_m2": 19.2, "conductance_per_fOhm_m2": 0.0383, "perfect_crystal's_ballistic_conductance_per_fOhm_m2": 0.144, "percent_of_channels_reflected": 73.5, "program's_estimate_of_the_k_sum's_error_in_the_conductance_percent": 0.8}, "LAK": {"specific_resistance_fOhm_m2": 22.3, "conductance_per_fOhm_m2": 0.03233, "perfect_crystal's_ballistic_conductance_per_fOhm_m2": 0.116, "percent_of_channels_reflected": 72.1, "program's_estimate_of_the_k_sum's_error_in_the_conductance_percent": 0.7}}, "range_across_methods_as_percent_of_their_mean": 15.2, "resistivity_that_one_such_boundary_across_a_line_every_10_nm_would_add_uOhm_cm": {"r²SCAN": 203, "PBEsol": 192, "LAK": 223}, "copper_calculated_likewise": {"boundary": "Σ5 (210)[001] symmetric tilt boundary", "specific_resistance_fOhm_m2": {"r²SCAN": 0.142, "PBEsol": 0.14, "LAK": 0.146}, "this_boundary's_over_that": {"r²SCAN": 140, "PBEsol": 140, "LAK": 150}}, "the_boundary": {"about": "In r²SCAN, for the clean boundary in the periodic bicrystal. A bond joins unlike atoms within 3.28 Å. An atom is disturbed if its neighbours lie, as a root mean square, over a tenth of the shortest bond from their places in either grain.", "lattice_constants_A": [3.202, 3.202, 7.818], "energy_J_m2": 1.096, "excess_volume_A3_per_A2": 0.08, "repeat's_area_A2": 31.9, "the_boundary's_plane_is": "a mirror", "disturbed_atoms_per_nm2": 28.2, "net_bonds_missing_per_nm2": 6.3, "shortest_distances_A": {"bicrystal": {"Mo–Mo": 2.79, "Mo–Si": 2.52, "Si–Si": 2.54}, "bulk": {"Mo–Mo": 3.2, "Mo–Si": 2.6, "Si–Si": 2.58}}}, "its_electrons": {"method": "r²SCAN", "percent_reflected_at_0.15_eV_below_the_Fermi_level_at_it_and_0.15_eV_above": [61, 72, 80], "least_and_most_Bader_charge_e": {"between_the_crystals": {"Si": [-0.16, -0.05], "Mo": [0.15, 0.21]}, "in_the_lower_crystal": {"Mo": 0.16, "Si": -0.08}}}, "structure": {"repeat_in_the_plane_A": [[7.1594, 0.0, 0.0], [-0.7159, 4.4603, 0.0]], "lower_crystal": {"fills_the_heights_below_A": 3.175, "vectors_A": [[-0.7159, 4.4603, 0.0], [-7.1594, 0.0, 0.0], [-2.8638, 0.6895, 1.2549]], "atoms_A": [["Mo", 1.074, 5.311, 3.803], ["Si", 1.074, 3.014, 5.065], ["Si", 1.074, 0.757, 6.305]]}, "atoms_between_A": [["Si", 6.087, 3.833, 3.791], ["Mo", 1.79, 0.849, 3.801], ["Si", 3.937, 2.323, 3.812], ["Si", 3.937, 0.061, 5.052], ["Mo", 6.085, 1.535, 5.055], ["Si", 1.074, 3.011, 5.066], ["Si", 1.074, 0.748, 6.306], ["Mo", 3.219, 2.222, 6.313], ["Si", 5.37, 3.697, 6.321], ["Si", 5.371, 1.435, 7.561], ["Mo", 0.363, 2.912, 7.556], ["Si", 2.504, 4.385, 7.582], ["Mo", 4.643, 3.59, 8.806], ["Si", 2.505, 2.125, 8.825], ["Si", 0.361, 0.609, 8.822], ["Si", -0.373, 2.784, 10.072], ["Si", 4.653, 1.292, 10.087], ["Mo", 1.789, 4.278, 10.107], ["Mo", 6.792, 0.484, 11.227], ["Si", 3.945, 3.464, 11.329], ["Si", 1.762, 2.005, 11.357], ["Si", 6.046, 2.619, 12.625], ["Si", 1.05, 4.18, 12.625], ["Mo", 3.963, 1.164, 12.625], ["Si", 1.762, 2.005, 13.893], ["Si", 3.945, 3.464, 13.921], ["Mo", 6.792, 0.484, 14.023], ["Mo", 1.789, 4.278, 15.143], ["Si", 4.653, 1.292, 15.163], ["Si", -0.373, 2.784, 15.178], ["Si", 0.361, 0.609, 16.428], ["Si", 2.505, 2.125, 16.425], ["Mo", 4.643, 3.59, 16.444], ["Si", 2.504, 4.385, 17.669], ["Mo", 0.363, 2.912, 17.694], ["Si", 5.371, 1.435, 17.689], ["Si", 5.37, 3.697, 18.93], ["Mo", 3.219, 2.222, 18.937], ["Si", 1.074, 0.748, 18.945], ["Si", 1.074, 3.011, 20.185], ["Mo", 6.085, 1.535, 20.195], ["Si", 3.937, 0.061, 20.199], ["Si", 3.937, 2.323, 21.439], ["Mo", 1.79, 0.849, 21.449], ["Si", 6.087, 3.833, 21.459]], "upper_crystal": {"fills_the_heights_above_A": 22.075, "vectors_A": [[0.7159, -4.4603, 0.0], [7.1594, 0.0, 0.0], [2.8638, -0.6895, 1.2549]], "atoms_A": [["Mo", 5.37, -0.851, 16.428], ["Si", 5.37, 1.446, 17.69], ["Si", 5.37, 3.703, 18.93]]}}, "notes_on_the_results": {"doubts": ["In r²SCAN, PBEsol and LAK: a crystal has few channels. "]}, "run_times": ["r²SCAN relaxation between two leads, in our DFT code (81 atoms): 9 s on one H200.", "r²SCAN transmission in our DFT code (165 atoms): 301 s on one H200.", "PBEsol transmission in our DFT code (165 atoms): 199 s on one H200.", "LAK transmission in our DFT code (165 atoms): 470 s on one H200."]}